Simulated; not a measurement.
{"material": "amorphous Sc₀.₆Al₀.₄O₁.₅ on 4H-SiC", "family": "amorphous insulators on GaN and silicon carbide", "design": {"channel": "4H-SiC", "host": "Sc", "guest": "Al", "share": 0.4, "nitrogen": 0}, "what": "one periodic stack of amorphous Sc₀.₆Al₀.₄O₁.₅ and 4H-SiC(0001), with two interfaces", "formula": "Al17Sc25C120H24O75Si120", "method": "Quenched from the melt with the learned potential PET-MAD, and partly relaxed in r²SCAN with the channel's inner planes held. The barriers use this stack's line-up, HSE06 edges for the channel, and dielectric-dependent PBE0 edges for the vibrating glass. The channel is two mirrored halves, whose backs are capped with hydrogen and face each other across a gap.", "check_against_measurements": {"summary": "Barriers for holes were compared with 18 photoemission values from three groups, mostly of simple oxides on GaN. A change of insulator within one group's values was 0.63 eV off, against 1.03 eV for predicting no change, but among the metal oxides alone it was hardly better than predicting no change. Barriers for electrons failed the same check (1.6 eV off, no better than no change), and oxynitrides, the interface's own dipole and the other properties are unchecked.", "properties": {"barrier for holes": {"bar": "missed, with an error in a change of 0.63 eV, where 0.5 was allowed and predicting no change gives 1.03", "least_change_taken_as_resolved": "0.65 eV"}}, "failed": {"barrier for electrons": "an error in a change of 1.63 eV, against a bar of 0.50 and 1.60 for predicting no change"}}, "known_limit": "Against 12 measured cases on GaN and SiC, ten of this method's conduction edges were within about 0.8 eV, as often high as low. MgO's was about 3 eV too low, and that of an oxide of Al and Ti 1.5 eV too high. So a change in the barrier for electrons between insulators was no better than predicting none.", "caveats": ["By our own rule, a cell is partly crystallised if its cations' strongest Bragg peak is over half a perfect crystal's. Glassy ones have 0.15 to 0.4 of it, and some lie between.", "The hybrid's gaps of these glasses can miss those of real films by about 2 eV either way. Silica's is 9.9 eV against a measured 8.9 (Afanas'ev and Stesmans, 2000), and MgO's barriers on GaN are 2.3 eV for holes and 0.1 for electrons, against a measured 1.2 and 2.8 (Supardan and colleagues, 2019)."], "quench_ps": 13.8, "partly_crystallised": false, "strongest_bragg_peak_of_the_cations": 0.256, "barriers_ev": {"electrons": 0.733, "holes": 2.582}, "r2scan_gap_at_one_k_point_ev": 2.339, "largest_force_left_ev_angstrom": 0.075, "structure_from_learned_potential": {"lattice_angstrom": [[9.228, 5.328, 0.0], [-9.228, 5.328, 0.0], [0.0, 0.0, 45.775]], "sites_fractional": [["Si", 0.0008, 0.5068, 0.6], ["Si", 0.1686, 0.8418, 0.5995], ["Si", 0.0013, 0.0053, 0.6011], ["Si", 0.1676, 0.3418, 0.6002], ["Si", 0.335, 0.6758, 0.5979], ["Si", 0.3328, 0.1731, 0.599], ["Si", 0.5026, 0.5078, 0.5967], ["Si", 0.6636, 0.8325, 0.5964], ["Si", 0.502, 0.0052, 0.5963], ["Si", 0.6664, 0.3341, 0.5975], ["Si", 0.834, 0.6706, 0.5992], ["Si", 0.832, 0.1663, 0.5999], ["C", 0.1662, 0.6728, 0.5852], ["C", 0.3335, 0.0065, 0.585], ["C", 0.1661, 0.1718, 0.5864], ["C", 0.3345, 0.5066, 0.585], ["C", 0.5002, 0.8378, 0.5834], ["C", 0.4999, 0.3371, 0.5847], ["C", 0.669, 0.6695, 0.5837], ["C", 0.8346, 0.0021, 0.5857], ["C", 0.6699, 0.1706, 0.5842], ["C", 0.8333, 0.5026, 0.5856], ["C", 0.0013, 0.8391, 0.586], ["C", 0.9982, 0.3368, 0.5864], ["Si", 0.1662, 0.6676, 0.5439], ["Si", 0.3327, 0.0009, 0.5436], ["Si", 0.1661, 0.1672, 0.5444], ["Si", 0.3331, 0.501, 0.5437], ["Si", 0.4997, 0.8337, 0.5429], ["Si", 0.4997, 0.3335, 0.5434], ["Si", 0.6674, 0.6669, 0.543], ["Si", 0.8343, 0.0007, 0.544], ["Si", 0.6679, 0.1676, 0.5433], ["Si", 0.8337, 0.5005, 0.544], ["Si", 0.0003, 0.8346, 0.5443], ["Si", 0.9994, 0.3339, 0.5445], ["C", 0.1667, 0.5, 0.53], ["C", 0.3333, 0.8333, 0.53], ["C", 0.1667, 1.0, 0.53], ["C", 0.3333, 0.3333, 0.53], ["C", 0.5, 0.6667, 0.53], ["C", 0.5, 0.1667, 0.53], ["C", 0.6667, 0.5, 0.53], ["C", 0.8333, 0.8333, 0.53], ["C", 0.6667, 1.0, 0.53], ["C", 0.8333, 0.3333, 0.53], ["C", 0.0, 0.6667, 0.53], ["C", 0.0, 0.1667, 0.53], ["Si", 0.1667, 0.5, 0.4887], ["Si", 0.3333, 0.8333, 0.4887], ["Si", 0.1667, 1.0, 0.4887], ["Si", 0.3333, 0.3333, 0.4887], ["Si", 0.5, 0.6667, 0.4887], ["Si", 0.5, 0.1667, 0.4887], ["Si", 0.6667, 0.5, 0.4887], ["Si", 0.8333, 0.8333, 0.4887], ["Si", 0.6667, 1.0, 0.4887], ["Si", 0.8333, 0.3333, 0.4887], ["Si", 0.0, 0.6667, 0.4887], ["Si", 0.0, 0.1667, 0.4887], ["C", 0.1667, 0.6667, 0.4749], ["C", 0.3333, 0.0, 0.4749], ["C", 0.1667, 0.1667, 0.4749], ["C", 0.3333, 0.5, 0.4749], ["C", 0.5, 0.8333, 0.4749], ["C", 0.5, 0.3333, 0.4749], ["C", 0.6667, 0.6667, 0.4749], ["C", 0.8333, 0.0, 0.4749], ["C", 0.6667, 0.1667, 0.4749], ["C", 0.8333, 0.5, 0.4749], ["C", 0.0, 0.8333, 0.4749], ["C", 0.0, 0.3333, 0.4749], ["Si", 0.1667, 0.6667, 0.4336], ["Si", 0.3333, 0.0, 0.4336], ["Si", 0.1667, 0.1667, 0.4336], ["Si", 0.3333, 0.5, 0.4336], ["Si", 0.5, 0.8333, 0.4336], ["Si", 0.5, 0.3333, 0.4336], ["Si", 0.6667, 0.6667, 0.4336], ["Si", 0.8333, 0.0, 0.4336], ["Si", 0.6667, 0.1667, 0.4336], ["Si", 0.8333, 0.5, 0.4336], ["Si", 0.0, 0.8333, 0.4336], ["Si", 0.0, 0.3333, 0.4336], ["C", 1.0, 0.5, 0.42], ["C", 0.1667, 0.8333, 0.42], ["C", 0.0, 0.0, 0.42], ["C", 0.1667, 0.3333, 0.42], ["C", 0.3333, 0.6667, 0.42], ["C", 0.3333, 0.1667, 0.42], ["C", 0.5, 0.5, 0.42], ["C", 0.6667, 0.8333, 0.42], ["C", 0.5, 1.0, 0.42], ["C", 0.6667, 0.3333, 0.42], ["C", 0.8333, 0.6667, 0.42], ["C", 0.8333, 0.1667, 0.42], ["Si", 1.0, 0.5, 0.3786], ["Si", 0.1667, 0.8333, 0.3786], ["Si", 0.0, 0.0, 0.3786], ["Si", 0.1667, 0.3333, 0.3786], ["Si", 0.3333, 0.6667, 0.3786], ["Si", 0.3333, 0.1667, 0.3786], ["Si", 0.5, 0.5, 0.3786], ["Si", 0.6667, 0.8333, 0.3786], ["Si", 0.5, 1.0, 0.3786], ["Si", 0.6667, 0.3333, 0.3786], ["Si", 0.8333, 0.6667, 0.3786], ["Si", 0.8333, 0.1667, 0.3786], ["C", 0.1667, 0.6667, 0.3649], ["C", 0.3333, 0.0, 0.3649], ["C", 0.1667, 0.1667, 0.3649], ["C", 0.3333, 0.5, 0.3649], ["C", 0.5, 0.8333, 0.3649], ["C", 0.5, 0.3333, 0.3649], ["C", 0.6667, 0.6667, 0.3649], ["C", 0.8333, 0.0, 0.3649], ["C", 0.6667, 0.1667, 0.3649], ["C", 0.8333, 0.5, 0.3649], ["C", 0.0, 0.8333, 0.3649], ["C", 0.0, 0.3333, 0.3649], ["H", 0.1667, 0.6667, 0.3415], ["H", 0.3333, 0.0, 0.3415], ["H", 0.1667, 0.1667, 0.3415], ["H", 0.3333, 0.5, 0.3415], ["H", 0.5, 0.8333, 0.3415], ["H", 0.5, 0.3333, 0.3415], ["H", 0.6667, 0.6667, 0.3415], ["H", 0.8333, 0.0, 0.3415], ["H", 0.6667, 0.1667, 0.3415], ["H", 0.8333, 0.5, 0.3415], ["H", 0.0, 0.8333, 0.3415], ["H", 0.0, 0.3333, 0.3415], ["Si", 0.0038, 0.5067, 0.9979], ["Si", 0.1662, 0.8343, 0.9968], ["Si", 0.0045, 0.0083, 0.9994], ["Si", 0.171, 0.342, 0.0], ["Si", 0.3441, 0.6713, 0.9972], ["Si", 0.3351, 0.1693, 0.9987], ["Si", 0.5057, 0.5013, 0.0005], ["Si", 0.6743, 0.8397, 0.0007], ["Si", 0.5054, 0.0062, 0.9992], ["Si", 0.6769, 0.3361, 0.0021], ["Si", 0.833, 0.6676, 0.0012], ["Si", 0.8369, 0.1697, 0.0004], ["C", 0.1737, 0.6715, 0.0114], ["C", 0.3339, 0.001, 0.0115], ["C", 0.1717, 0.1728, 0.0134], ["C", 0.3396, 0.5048, 0.0135], ["C", 0.5054, 0.8393, 0.0128], ["C", 0.5041, 0.3331, 0.0131], ["C", 0.6686, 0.67, 0.0144], ["C", 0.8386, 0.005, 0.0143], ["C", 0.67, 0.1673, 0.0148], ["C", 0.8389, 0.5048, 0.0149], ["C", 0.0027, 0.8377, 0.0125], ["C", 0.0021, 0.3389, 0.0129], ["Si", 0.1681, 0.6677, 0.0537], ["Si", 0.3328, 0.9996, 0.0541], ["Si", 0.1676, 0.1677, 0.0547], ["Si", 0.3343, 0.5012, 0.0547], ["Si", 0.5004, 0.8343, 0.0545], ["Si", 0.5, 0.3329, 0.0549], ["Si", 0.6668, 0.6672, 0.0553], ["Si", 0.8343, 0.0009, 0.0552], ["Si", 0.6671, 0.1662, 0.0555], ["Si", 0.8348, 0.5009, 0.0554], ["Si", 0.0009, 0.8342, 0.0544], ["Si", 0.0002, 0.3348, 0.0545], ["C", 0.1667, 0.5, 0.0686], ["C", 0.3333, 0.8333, 0.0686], ["C", 0.1667, 1.0, 0.0686], ["C", 0.3333, 0.3333, 0.0686], ["C", 0.5, 0.6667, 0.0686], ["C", 0.5, 0.1667, 0.0686], ["C", 0.6667, 0.5, 0.0686], ["C", 0.8333, 0.8333, 0.0686], ["C", 0.6667, 1.0, 0.0686], ["C", 0.8333, 0.3333, 0.0686], ["C", 0.0, 0.6667, 0.0686], ["C", 0.0, 0.1667, 0.0686], ["Si", 0.1667, 0.5, 0.11], ["Si", 0.3333, 0.8333, 0.11], ["Si", 0.1667, 1.0, 0.11], ["Si", 0.3333, 0.3333, 0.11], ["Si", 0.5, 0.6667, 0.11], ["Si", 0.5, 0.1667, 0.11], ["Si", 0.6667, 0.5, 0.11], ["Si", 0.8333, 0.8333, 0.11], ["Si", 0.6667, 1.0, 0.11], ["Si", 0.8333, 0.3333, 0.11], ["Si", 0.0, 0.6667, 0.11], ["Si", 0.0, 0.1667, 0.11], ["C", 0.1667, 0.6667, 0.1238], ["C", 0.3333, 0.0, 0.1238], ["C", 0.1667, 0.1667, 0.1238], ["C", 0.3333, 0.5, 0.1238], ["C", 0.5, 0.8333, 0.1238], ["C", 0.5, 0.3333, 0.1238], ["C", 0.6667, 0.6667, 0.1238], ["C", 0.8333, 0.0, 0.1238], ["C", 0.6667, 0.1667, 0.1238], ["C", 0.8333, 0.5, 0.1238], ["C", 0.0, 0.8333, 0.1238], ["C", 0.0, 0.3333, 0.1238], ["Si", 0.1667, 0.6667, 0.165], ["Si", 0.3333, 0.0, 0.165], ["Si", 0.1667, 0.1667, 0.165], ["Si", 0.3333, 0.5, 0.165], ["Si", 0.5, 0.8333, 0.165], ["Si", 0.5, 0.3333, 0.165], ["Si", 0.6667, 0.6667, 0.165], ["Si", 0.8333, 0.0, 0.165], ["Si", 0.6667, 0.1667, 0.165], ["Si", 0.8333, 0.5, 0.165], ["Si", 0.0, 0.8333, 0.165], ["Si", 0.0, 0.3333, 0.165], ["C", 1.0, 0.5, 0.1786], ["C", 0.1667, 0.8333, 0.1786], ["C", 0.0, 0.0, 0.1786], ["C", 0.1667, 0.3333, 0.1786], ["C", 0.3333, 0.6667, 0.1786], ["C", 0.3333, 0.1667, 0.1786], ["C", 0.5, 0.5, 0.1786], ["C", 0.6667, 0.8333, 0.1786], ["C", 0.5, 1.0, 0.1786], ["C", 0.6667, 0.3333, 0.1786], ["C", 0.8333, 0.6667, 0.1786], ["C", 0.8333, 0.1667, 0.1786], ["Si", 1.0, 0.5, 0.22], ["Si", 0.1667, 0.8333, 0.22], ["Si", 0.0, 0.0, 0.22], ["Si", 0.1667, 0.3333, 0.22], ["Si", 0.3333, 0.6667, 0.22], ["Si", 0.3333, 0.1667, 0.22], ["Si", 0.5, 0.5, 0.22], ["Si", 0.6667, 0.8333, 0.22], ["Si", 0.5, 1.0, 0.22], ["Si", 0.6667, 0.3333, 0.22], ["Si", 0.8333, 0.6667, 0.22], ["Si", 0.8333, 0.1667, 0.22], ["C", 0.1667, 0.6667, 0.2338], ["C", 0.3333, 0.0, 0.2338], ["C", 0.1667, 0.1667, 0.2338], ["C", 0.3333, 0.5, 0.2338], ["C", 0.5, 0.8333, 0.2338], ["C", 0.5, 0.3333, 0.2338], ["C", 0.6667, 0.6667, 0.2338], ["C", 0.8333, 0.0, 0.2338], ["C", 0.6667, 0.1667, 0.2338], ["C", 0.8333, 0.5, 0.2338], ["C", 0.0, 0.8333, 0.2338], ["C", 0.0, 0.3333, 0.2338], ["H", 0.1667, 0.6667, 0.2572], ["H", 0.3333, 0.0, 0.2572], ["H", 0.1667, 0.1667, 0.2572], ["H", 0.3333, 0.5, 0.2572], ["H", 0.5, 0.8333, 0.2572], ["H", 0.5, 0.3333, 0.2572], ["H", 0.6667, 0.6667, 0.2572], ["H", 0.8333, 0.0, 0.2572], ["H", 0.6667, 0.1667, 0.2572], ["H", 0.8333, 0.5, 0.2572], ["H", 0.0, 0.8333, 0.2572], ["H", 0.0, 0.3333, 0.2572], ["Sc", 0.8277, 0.1222, 0.7709], ["O", 0.2785, 0.3187, 0.8991], ["O", 0.9922, 0.8098, 0.753], ["O", 0.5142, 0.5051, 0.6329], ["Al", 0.6101, 0.0536, 0.8199], ["Sc", 0.333, 0.5766, 0.8242], ["O", 0.2117, 0.1523, 0.7707], ["O", 0.5173, 0.0306, 0.9629], ["Sc", 0.0823, 0.5148, 0.7808], ["O", 0.1714, 0.3636, 0.635], ["O", 0.8731, 0.619, 0.9139], ["O", 0.2417, 0.9797, 0.7305], ["O", 0.1885, 0.7154, 0.6827], ["O", 0.4974, 0.7431, 0.7351], ["Al", 0.1769, 0.9681, 0.7679], ["O", 0.6873, 0.9936, 0.8471], ["O", 0.7398, 0.289, 0.6942], ["O", 0.375, 0.545, 0.6805], ["O", 0.0011, 0.0109, 0.6377], ["Al", 0.6828, 0.1768, 0.9441], ["O", 0.1728, 0.3514, 0.9647], ["O", 0.1453, 0.8252, 0.9601], ["O", 0.3258, 0.9515, 0.782], ["O", 0.5747, 0.2365, 0.9216], ["O", 0.9157, 0.5518, 0.793], ["O", 0.5648, 0.4412, 0.681], ["O", 0.4747, 0.248, 0.7312], ["Al", 0.5538, 0.5988, 0.6694], ["O", 0.0983, 0.4056, 0.6969], ["Al", 0.267, 0.8693, 0.8167], ["Sc", 0.583, 0.5299, 0.8139], ["O", 0.4366, 0.003, 0.8368], ["O", 0.7929, 0.9686, 0.7325], ["O", 0.377, 0.6747, 0.9622], ["Sc", 0.6033, 0.9263, 0.887], ["O", 0.0798, 0.8728, 0.8042], ["O", 0.812, 0.1427, 0.6359], ["Al", 0.3371, 0.9705, 0.8714], ["O", 0.7675, 0.726, 0.799], ["O", 0.3641, 0.399, 0.8317], ["O", 0.017, 0.8685, 0.6891], ["O", 0.6995, 0.3325, 0.9668], ["O", 0.8268, 0.6526, 0.9654], ["Sc", 0.182, 0.5235, 0.6595], ["Al", 0.9183, 0.7185, 0.7874], ["Al", 0.2577, 0.4011, 0.7038], ["O", 0.4204, 0.9273, 0.8987], ["O", 0.3362, 0.6935, 0.6335], ["Al", 0.17, 0.1474, 0.8837], ["O", 0.6453, 0.3165, 0.6338], ["O", 0.976, 0.3214, 0.7566], ["O", 0.0253, 0.0883, 0.9086], ["O", 0.5197, 0.9908, 0.7348], ["O", 0.6141, 0.937, 0.7916], ["O", 0.7204, 0.0844, 0.9148], ["Sc", 0.9853, 0.6842, 0.6625], ["O", 0.0069, 0.0313, 0.9639], ["Sc", 0.7696, 0.6926, 0.8867], ["Sc", 0.3604, 0.8661, 0.6601], ["Sc", 0.8408, 0.0056, 0.9345], ["O", 0.6484, 0.8108, 0.6316], ["Sc", 0.7763, 0.8999, 0.8207], ["O", 0.9135, 0.5851, 0.7044], ["O", 0.8385, 0.6705, 0.6345], ["Sc", 0.1813, 0.0515, 0.6714], ["O", 0.7051, 0.7568, 0.6846], ["O", 0.466, 0.6103, 0.7882], ["O", 0.7739, 0.3819, 0.7479], ["O", 0.2648, 0.7086, 0.8063], ["O", 0.3248, 0.164, 0.962], ["Sc", 0.3903, 0.0589, 0.9309], ["Al", 0.5077, 0.3455, 0.6484], ["O", 0.5039, 0.0094, 0.6315], ["Sc", 0.4424, 0.479, 0.8752], ["Al", 0.309, 0.2399, 0.7382], ["Sc", 0.111, 0.7529, 0.7211], ["O", 0.1772, 0.8536, 0.8517], ["O", 0.6661, 0.6075, 0.7372], ["Al", 0.4275, 0.0725, 0.7202], ["O", 0.8222, 0.1599, 0.9645], ["O", 0.9323, 0.0729, 0.8001], ["Al", 0.6157, 0.9123, 0.7183], ["O", 0.5979, 0.3894, 0.7928], ["O", 0.1408, 0.409, 0.8089], ["Sc", 0.6678, 0.4277, 0.7184], ["O", 0.5254, 0.5029, 0.9646], ["O", 0.011, 0.5274, 0.6361], ["O", 0.6236, 0.9633, 0.681], ["O", 0.2751, 0.0644, 0.8934], ["Sc", 0.9216, 0.3897, 0.7181], ["O", 0.3412, 0.1934, 0.6358], ["O", 0.7327, 0.2154, 0.8006], ["Sc", 0.1812, 0.2129, 0.9406], ["Sc", 0.6644, 0.4578, 0.937], ["Sc", 0.7892, 0.9396, 0.6582], ["Al", 0.5023, 0.5951, 0.7508], ["Sc", 0.1678, 0.2385, 0.81], ["O", 0.1766, 0.8575, 0.636], ["Sc", 0.6605, 0.1559, 0.6617], ["O", 0.2244, 0.2163, 0.7016], ["O", 0.3988, 0.0548, 0.6814], ["O", 0.6447, 0.5562, 0.8558], ["Sc", 0.4129, 0.8203, 0.7678], ["Sc", 0.5392, 0.6747, 0.9413], ["O", 0.1853, 0.6641, 0.7493], ["Al", 0.0571, 0.9159, 0.8415], ["O", 0.6984, 0.8259, 0.9074], ["O", 0.5791, 0.5489, 0.9108], ["O", 0.6893, 0.8429, 0.9648], ["O", 0.9989, 0.5253, 0.9626], ["Al", 0.982, 0.6666, 0.9466], ["O", 0.3495, 0.4267, 0.7381], ["O", 0.1397, 0.1063, 0.8458], ["Al", 0.7473, 0.3759, 0.7855], ["O", 0.4288, 0.6515, 0.8626], ["O", 0.8822, 0.8459, 0.8535], ["Sc", 0.8333, 0.8007, 0.7215]]}, "structure_after_r2scan": {"lattice_angstrom": [[9.228, 5.328, 0.0], [-9.228, 5.328, 0.0], [0.0, 0.0, 45.775]], "sites_fractional": [["Si", 0.9969, 0.5014, 0.5997], ["Si", 0.1636, 0.8373, 0.599], ["Si", 0.9975, 0.0025, 0.599], ["Si", 0.1643, 0.3356, 0.5995], ["Si", 0.3319, 0.6689, 0.5985], ["Si", 0.3301, 0.1673, 0.5986], ["Si", 0.4998, 0.503, 0.5976], ["Si", 0.6624, 0.8302, 0.5977], ["Si", 0.5003, 0.9993, 0.5971], ["Si", 0.6641, 0.3284, 0.5983], ["Si", 0.8292, 0.6669, 0.5988], ["Si", 0.8297, 0.163, 0.6], ["C", 0.164, 0.6691, 0.5857], ["C", 0.3315, 0.0014, 0.5853], ["C", 0.1649, 0.1681, 0.5856], ["C", 0.3324, 0.5018, 0.5853], ["C", 0.4976, 0.8322, 0.5841], ["C", 0.498, 0.3333, 0.5852], ["C", 0.665, 0.6658, 0.5841], ["C", 0.8312, 0.9989, 0.5851], ["C", 0.6663, 0.1658, 0.5844], ["C", 0.83, 0.499, 0.5858], ["C", 0.9976, 0.8349, 0.5855], ["C", 0.9965, 0.3335, 0.5861], ["Si", 0.166, 0.6672, 0.544], ["Si", 0.3326, 0.0001, 0.5437], ["Si", 0.1662, 0.1669, 0.5439], ["Si", 0.3332, 0.5005, 0.5438], ["Si", 0.4996, 0.8328, 0.5433], ["Si", 0.4995, 0.3331, 0.5436], ["Si", 0.6664, 0.6664, 0.5433], ["Si", 0.8331, 1.0, 0.5439], ["Si", 0.6673, 0.1667, 0.5435], ["Si", 0.8328, 0.4995, 0.5441], ["Si", 0.9996, 0.8336, 0.5439], ["Si", 0.9989, 0.3332, 0.5444], ["C", 0.1667, 0.5, 0.53], ["C", 0.3333, 0.8333, 0.53], ["C", 0.1667, 1.0, 0.53], ["C", 0.3333, 0.3333, 0.53], ["C", 0.5, 0.6667, 0.53], ["C", 0.5, 0.1667, 0.53], ["C", 0.6667, 0.5, 0.53], ["C", 0.8333, 0.8333, 0.53], ["C", 0.6667, 1.0, 0.53], ["C", 0.8333, 0.3333, 0.53], ["C", 0.0, 0.6667, 0.53], ["C", 0.0, 0.1667, 0.53], ["Si", 0.1667, 0.5, 0.4887], ["Si", 0.3333, 0.8333, 0.4887], ["Si", 0.1667, 1.0, 0.4887], ["Si", 0.3333, 0.3333, 0.4887], ["Si", 0.5, 0.6667, 0.4887], ["Si", 0.5, 0.1667, 0.4887], ["Si", 0.6667, 0.5, 0.4887], ["Si", 0.8333, 0.8333, 0.4887], ["Si", 0.6667, 1.0, 0.4887], ["Si", 0.8333, 0.3333, 0.4887], ["Si", 0.0, 0.6667, 0.4887], ["Si", 0.0, 0.1667, 0.4887], ["C", 0.1667, 0.6667, 0.4749], ["C", 0.3333, 0.0, 0.4749], ["C", 0.1667, 0.1667, 0.4749], ["C", 0.3333, 0.5, 0.4749], ["C", 0.5, 0.8333, 0.4749], ["C", 0.5, 0.3333, 0.4749], ["C", 0.6667, 0.6667, 0.4749], ["C", 0.8333, 0.0, 0.4749], ["C", 0.6667, 0.1667, 0.4749], ["C", 0.8333, 0.5, 0.4749], ["C", 0.0, 0.8333, 0.4749], ["C", 0.0, 0.3333, 0.4749], ["Si", 0.1667, 0.6667, 0.4336], ["Si", 0.3333, 0.0, 0.4336], ["Si", 0.1667, 0.1667, 0.4336], ["Si", 0.3333, 0.5, 0.4336], ["Si", 0.5, 0.8333, 0.4336], ["Si", 0.5, 0.3333, 0.4336], ["Si", 0.6667, 0.6667, 0.4336], ["Si", 0.8333, 0.0, 0.4336], ["Si", 0.6667, 0.1667, 0.4336], ["Si", 0.8333, 0.5, 0.4336], ["Si", 0.0, 0.8333, 0.4336], ["Si", 0.0, 0.3333, 0.4336], ["C", 1.0, 0.5, 0.42], ["C", 0.1667, 0.8333, 0.42], ["C", 0.0, 0.0, 0.42], ["C", 0.1667, 0.3333, 0.42], ["C", 0.3333, 0.6667, 0.42], ["C", 0.3333, 0.1667, 0.42], ["C", 0.5, 0.5, 0.42], ["C", 0.6667, 0.8333, 0.42], ["C", 0.5, 1.0, 0.42], ["C", 0.6667, 0.3333, 0.42], ["C", 0.8333, 0.6667, 0.42], ["C", 0.8333, 0.1667, 0.42], ["Si", 1.0, 0.5, 0.3786], ["Si", 0.1667, 0.8333, 0.3786], ["Si", 0.0, 0.0, 0.3786], ["Si", 0.1667, 0.3333, 0.3786], ["Si", 0.3333, 0.6667, 0.3786], ["Si", 0.3333, 0.1667, 0.3786], ["Si", 0.5, 0.5, 0.3786], ["Si", 0.6667, 0.8333, 0.3786], ["Si", 0.5, 1.0, 0.3786], ["Si", 0.6667, 0.3333, 0.3786], ["Si", 0.8333, 0.6667, 0.3786], ["Si", 0.8333, 0.1667, 0.3786], ["C", 0.1667, 0.6667, 0.3649], ["C", 0.3333, 0.0, 0.3649], ["C", 0.1667, 0.1667, 0.3649], ["C", 0.3333, 0.5, 0.3649], ["C", 0.5, 0.8333, 0.3649], ["C", 0.5, 0.3333, 0.3649], ["C", 0.6667, 0.6667, 0.3649], ["C", 0.8333, 0.0, 0.3649], ["C", 0.6667, 0.1667, 0.3649], ["C", 0.8333, 0.5, 0.3649], ["C", 0.0, 0.8333, 0.3649], ["C", 0.0, 0.3333, 0.3649], ["H", 0.1667, 0.6667, 0.3415], ["H", 0.3333, 0.0, 0.3415], ["H", 0.1667, 0.1667, 0.3415], ["H", 0.3333, 0.5, 0.3415], ["H", 0.5, 0.8333, 0.3415], ["H", 0.5, 0.3333, 0.3415], ["H", 0.6667, 0.6667, 0.3415], ["H", 0.8333, 0.0, 0.3415], ["H", 0.6667, 0.1667, 0.3415], ["H", 0.8333, 0.5, 0.3415], ["H", 0.0, 0.8333, 0.3415], ["H", 0.0, 0.3333, 0.3415], ["Si", 0.0012, 0.5014, 0.9985], ["Si", 0.1623, 0.8283, 0.997], ["Si", 0.0012, 0.0024, 0.0003], ["Si", 0.1689, 0.336, 0.9997], ["Si", 0.3402, 0.6664, 0.9979], ["Si", 0.3326, 0.1635, 0.9988], ["Si", 0.5031, 0.4974, 0.001], ["Si", 0.6705, 0.834, 0.0011], ["Si", 0.5031, 0.0013, 0.9997], ["Si", 0.6744, 0.3319, 0.0024], ["Si", 0.8302, 0.6631, 0.0016], ["Si", 0.8344, 0.165, 0.0009], ["C", 0.171, 0.6669, 0.0118], ["C", 0.3315, 0.9961, 0.0116], ["C", 0.1696, 0.1679, 0.0135], ["C", 0.3364, 0.4999, 0.0135], ["C", 0.5027, 0.8349, 0.013], ["C", 0.5017, 0.3291, 0.0131], ["C", 0.6663, 0.6658, 0.0147], ["C", 0.8355, 1.0, 0.0145], ["C", 0.6679, 0.1637, 0.015], ["C", 0.8364, 0.5005, 0.0151], ["C", 0.0001, 0.8331, 0.0128], ["C", 0.0008, 0.3344, 0.0128], ["Si", 0.1677, 0.6669, 0.0538], ["Si", 0.3323, 0.9986, 0.0541], ["Si", 0.1674, 0.167, 0.0547], ["Si", 0.3337, 0.5002, 0.0547], ["Si", 0.5001, 0.8336, 0.0546], ["Si", 0.4996, 0.3321, 0.0548], ["Si", 0.6664, 0.6666, 0.0554], ["Si", 0.8336, 0.9999, 0.0553], ["Si", 0.6668, 0.1657, 0.0555], ["Si", 0.8343, 0.5001, 0.0555], ["Si", 0.0004, 0.8333, 0.0545], ["Si", 0.0001, 0.334, 0.0545], ["C", 0.1667, 0.5, 0.0686], ["C", 0.3333, 0.8333, 0.0686], ["C", 0.1667, 1.0, 0.0686], ["C", 0.3333, 0.3333, 0.0686], ["C", 0.5, 0.6667, 0.0686], ["C", 0.5, 0.1667, 0.0686], ["C", 0.6667, 0.5, 0.0686], ["C", 0.8333, 0.8333, 0.0686], ["C", 0.6667, 1.0, 0.0686], ["C", 0.8333, 0.3333, 0.0686], ["C", 0.0, 0.6667, 0.0686], ["C", 0.0, 0.1667, 0.0686], ["Si", 0.1667, 0.5, 0.11], ["Si", 0.3333, 0.8333, 0.11], ["Si", 0.1667, 1.0, 0.11], ["Si", 0.3333, 0.3333, 0.11], ["Si", 0.5, 0.6667, 0.11], ["Si", 0.5, 0.1667, 0.11], ["Si", 0.6667, 0.5, 0.11], ["Si", 0.8333, 0.8333, 0.11], ["Si", 0.6667, 1.0, 0.11], ["Si", 0.8333, 0.3333, 0.11], ["Si", 0.0, 0.6667, 0.11], ["Si", 0.0, 0.1667, 0.11], ["C", 0.1667, 0.6667, 0.1238], ["C", 0.3333, 0.0, 0.1238], ["C", 0.1667, 0.1667, 0.1238], ["C", 0.3333, 0.5, 0.1238], ["C", 0.5, 0.8333, 0.1238], ["C", 0.5, 0.3333, 0.1238], ["C", 0.6667, 0.6667, 0.1238], ["C", 0.8333, 0.0, 0.1238], ["C", 0.6667, 0.1667, 0.1238], ["C", 0.8333, 0.5, 0.1238], ["C", 0.0, 0.8333, 0.1238], ["C", 0.0, 0.3333, 0.1238], ["Si", 0.1667, 0.6667, 0.165], ["Si", 0.3333, 0.0, 0.165], ["Si", 0.1667, 0.1667, 0.165], ["Si", 0.3333, 0.5, 0.165], ["Si", 0.5, 0.8333, 0.165], ["Si", 0.5, 0.3333, 0.165], ["Si", 0.6667, 0.6667, 0.165], ["Si", 0.8333, 0.0, 0.165], ["Si", 0.6667, 0.1667, 0.165], ["Si", 0.8333, 0.5, 0.165], ["Si", 0.0, 0.8333, 0.165], ["Si", 0.0, 0.3333, 0.165], ["C", 1.0, 0.5, 0.1786], ["C", 0.1667, 0.8333, 0.1786], ["C", 0.0, 0.0, 0.1786], ["C", 0.1667, 0.3333, 0.1786], ["C", 0.3333, 0.6667, 0.1786], ["C", 0.3333, 0.1667, 0.1786], ["C", 0.5, 0.5, 0.1786], ["C", 0.6667, 0.8333, 0.1786], ["C", 0.5, 1.0, 0.1786], ["C", 0.6667, 0.3333, 0.1786], ["C", 0.8333, 0.6667, 0.1786], ["C", 0.8333, 0.1667, 0.1786], ["Si", 1.0, 0.5, 0.22], ["Si", 0.1667, 0.8333, 0.22], ["Si", 0.0, 0.0, 0.22], ["Si", 0.1667, 0.3333, 0.22], ["Si", 0.3333, 0.6667, 0.22], ["Si", 0.3333, 0.1667, 0.22], ["Si", 0.5, 0.5, 0.22], ["Si", 0.6667, 0.8333, 0.22], ["Si", 0.5, 1.0, 0.22], ["Si", 0.6667, 0.3333, 0.22], ["Si", 0.8333, 0.6667, 0.22], ["Si", 0.8333, 0.1667, 0.22], ["C", 0.1667, 0.6667, 0.2338], ["C", 0.3333, 0.0, 0.2338], ["C", 0.1667, 0.1667, 0.2338], ["C", 0.3333, 0.5, 0.2338], ["C", 0.5, 0.8333, 0.2338], ["C", 0.5, 0.3333, 0.2338], ["C", 0.6667, 0.6667, 0.2338], ["C", 0.8333, 0.0, 0.2338], ["C", 0.6667, 0.1667, 0.2338], ["C", 0.8333, 0.5, 0.2338], ["C", 0.0, 0.8333, 0.2338], ["C", 0.0, 0.3333, 0.2338], ["H", 0.1667, 0.6667, 0.2572], ["H", 0.3333, 0.0, 0.2572], ["H", 0.1667, 0.1667, 0.2572], ["H", 0.3333, 0.5, 0.2572], ["H", 0.5, 0.8333, 0.2572], ["H", 0.5, 0.3333, 0.2572], ["H", 0.6667, 0.6667, 0.2572], ["H", 0.8333, 0.0, 0.2572], ["H", 0.6667, 0.1667, 0.2572], ["H", 0.8333, 0.5, 0.2572], ["H", 0.0, 0.8333, 0.2572], ["H", 0.0, 0.3333, 0.2572], ["Sc", 0.8037, 0.0553, 0.7708], ["O", 0.2718, 0.2751, 0.8991], ["O", 0.9864, 0.765, 0.7543], ["O", 0.5079, 0.493, 0.6341], ["Al", 0.6014, 0.0143, 0.8214], ["Sc", 0.3056, 0.5202, 0.8229], ["O", 0.2028, 0.1009, 0.769], ["O", 0.5157, 0.0233, 0.9633], ["Sc", 0.0437, 0.4476, 0.7822], ["O", 0.166, 0.3471, 0.6346], ["O", 0.8575, 0.5993, 0.9148], ["O", 0.2409, 0.9148, 0.7306], ["O", 0.1639, 0.6876, 0.6818], ["O", 0.4764, 0.6989, 0.7352], ["Al", 0.1729, 0.9191, 0.7672], ["O", 0.6923, 0.9705, 0.8482], ["O", 0.7458, 0.2842, 0.6938], ["O", 0.3519, 0.5134, 0.6821], ["O", 0.9996, 0.0094, 0.6354], ["Al", 0.6805, 0.1709, 0.9448], ["O", 0.1725, 0.339, 0.9643], ["O", 0.1386, 0.8155, 0.9605], ["O", 0.3195, 0.8997, 0.7824], ["O", 0.5664, 0.2229, 0.9219], ["O", 0.8927, 0.5026, 0.7963], ["O", 0.5419, 0.4098, 0.6824], ["O", 0.4628, 0.1986, 0.7316], ["Al", 0.5294, 0.567, 0.6718], ["O", 0.0789, 0.3585, 0.6953], ["Al", 0.2507, 0.8137, 0.8167], ["Sc", 0.5681, 0.4907, 0.8136], ["O", 0.4235, 0.9483, 0.8378], ["O", 0.778, 0.9031, 0.7386], ["O", 0.3702, 0.6684, 0.9628], ["Sc", 0.6137, 0.9298, 0.8886], ["O", 0.0741, 0.8262, 0.8052], ["O", 0.814, 0.144, 0.6354], ["Al", 0.3225, 0.9194, 0.8725], ["O", 0.7591, 0.6855, 0.8007], ["O", 0.3497, 0.3546, 0.8307], ["O", 0.9758, 0.8673, 0.6846], ["O", 0.695, 0.3256, 0.967], ["O", 0.8223, 0.6461, 0.9659], ["Sc", 0.1649, 0.496, 0.6598], ["Al", 0.9072, 0.674, 0.7887], ["Al", 0.2398, 0.3603, 0.7036], ["O", 0.4217, 0.9041, 0.9006], ["O", 0.3258, 0.6743, 0.6346], ["Al", 0.1576, 0.1034, 0.8843], ["O", 0.6426, 0.3069, 0.6344], ["O", 0.9467, 0.2504, 0.757], ["O", 0.0138, 0.0579, 0.9089], ["O", 0.5399, 0.9571, 0.7387], ["O", 0.6069, 0.8883, 0.7955], ["O", 0.7269, 0.085, 0.9156], ["Sc", 0.9684, 0.666, 0.6617], ["O", 0.0012, 0.0212, 0.9646], ["Sc", 0.7526, 0.6684, 0.8875], ["Sc", 0.3355, 0.8458, 0.6579], ["Sc", 0.8355, 0.9923, 0.9362], ["O", 0.6534, 0.8124, 0.6328], ["Sc", 0.7714, 0.86, 0.8232], ["O", 0.8841, 0.5946, 0.7032], ["O", 0.8304, 0.6715, 0.6345], ["Sc", 0.1477, 0.033, 0.6657], ["O", 0.6668, 0.7249, 0.6892], ["O", 0.4524, 0.5744, 0.7876], ["O", 0.7687, 0.3554, 0.7489], ["O", 0.2371, 0.6502, 0.8028], ["O", 0.3211, 0.1529, 0.962], ["Sc", 0.3851, 0.042, 0.9315], ["Al", 0.5023, 0.3296, 0.6481], ["O", 0.4985, 0.9928, 0.6325], ["Sc", 0.4247, 0.4421, 0.8748], ["Al", 0.3, 0.1983, 0.737], ["Sc", 0.0894, 0.6974, 0.7219], ["O", 0.1654, 0.8001, 0.8526], ["O", 0.6466, 0.5594, 0.7387], ["Al", 0.4317, 0.0234, 0.7231], ["O", 0.8184, 0.1516, 0.9651], ["O", 0.9232, 0.0247, 0.8013], ["Al", 0.6201, 0.8644, 0.7179], ["O", 0.5747, 0.3406, 0.7942], ["O", 0.1174, 0.3483, 0.8081], ["Sc", 0.6566, 0.3856, 0.7176], ["O", 0.5216, 0.4995, 0.9651], ["O", 0.0029, 0.5175, 0.6359], ["O", 0.689, 0.9772, 0.6862], ["O", 0.2561, 0.0135, 0.8936], ["Sc", 0.9179, 0.3434, 0.7216], ["O", 0.3358, 0.1775, 0.6359], ["O", 0.7127, 0.1689, 0.8], ["Sc", 0.1727, 0.1937, 0.9406], ["Sc", 0.6522, 0.4453, 0.9377], ["Sc", 0.8013, 0.9059, 0.6617], ["Al", 0.4839, 0.5498, 0.7502], ["Sc", 0.1526, 0.1839, 0.8089], ["O", 0.1648, 0.853, 0.6365], ["Sc", 0.6612, 0.1287, 0.6638], ["O", 0.2145, 0.179, 0.7008], ["O", 0.4375, 0.0142, 0.6849], ["O", 0.6279, 0.5339, 0.8556], ["Sc", 0.429, 0.7841, 0.7709], ["Sc", 0.527, 0.6645, 0.9411], ["O", 0.0881, 0.5398, 0.7429], ["Al", 0.0522, 0.8714, 0.8424], ["O", 0.689, 0.8122, 0.9079], ["O", 0.5623, 0.5311, 0.9107], ["O", 0.6804, 0.8321, 0.965], ["O", 0.9944, 0.517, 0.9632], ["Al", 0.9735, 0.6547, 0.9471], ["O", 0.331, 0.3814, 0.7381], ["O", 0.1345, 0.062, 0.8461], ["Al", 0.7236, 0.3295, 0.7859], ["O", 0.3839, 0.5922, 0.8615], ["O", 0.8801, 0.8119, 0.855], ["Sc", 0.8192, 0.7434, 0.7218]]}, "definitions": "The barrier for holes is the channel's valence edge less the insulator's, and that for electrons is the insulator's conduction edge less the channel's. By our own rule, the glass's valence edge passes over one filled level for every 20 anions, which in oxides usually puts it 0.2 to 0.7 eV under the highest, and with nitrogen can put it further. Its conduction edge passes over up to as many empty levels that are spread over fewer than ten atoms.", "run_times": ["r²SCAN and HSE06 on the channel's crystal (8 atoms): 8 s on 16 vCPUs (Intel Xeon).", "melt, quench and vibrations of the glass with PET-MAD, 6 runs (115 atoms): 2,468 to 2,528 s each on 4 vCPUs (AMD EPYC).", "r²SCAN relaxation of the glass in the DFT code, 6 runs (115 atoms): 87 to 407 s each on 16 vCPUs (AMD EPYC, Intel Xeon).", "levels of the glass in the DFT code, once with HSE06 and twice with dielectric-dependent PBE0, 6 runs (115 atoms): 326 to 812 s each on 16 vCPUs (AMD EPYC, Intel Xeon).", "melt and quench of the insulator on the channel with PET-MAD, 10 runs (285 atoms): 1,227 to 1,672 s each on 16 vCPUs (AMD EPYC).", "r²SCAN relaxation of the stack in the DFT code, 10 runs (381 atoms): 193 to 464 s each on 16 vCPUs (AMD EPYC, Intel Xeon)."]}